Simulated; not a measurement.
{"formula": "C14H12Cl2N2", "space_group": "P2_1/c", "property": "Bader charges", "method": {"name": "r²SCAN+rVV10, with Bader's analysis of the density", "program": "our DFT code", "known_error": "In our tests on over 100 crystals, our DFT code's and VASP's mean charges of an element differed by 0.01 e in the median, and by about 0.3 e at most, in perchlorates, where our DFT code's match a calculation with all the electrons."}, "notes": ["Sites are numbered by element in the order of the structure's list, and are given only where an element's atoms differ by 0.05 e or more.", "A Bader charge is not an oxidation state: in a salt it's usually smaller, and in an alloy it also counts how the atoms share the space.", "Our own script averages the atoms' charges, and gives any maximum of the density on a bond between two like atoms of a non-metal or metalloid to those atoms.", "The remaining notes are on the crystal's structure and ground state.", "In a crystal of molecules, the gap in r²SCAN+rVV10 was typically 35 to 45% narrower than by G₀W₀ in our tests."], "structure": {"cell": {"a": 7.661, "b": 5.641, "c": 15.488, "beta": 116.29}, "sites": [["C", "4e", 0.115, 0.0836, 0.1765], ["C", "4e", 0.1388, 0.1805, 0.099], ["C", "4e", 0.1874, 0.197, 0.2645], ["C", "4e", 0.2452, 0.1081, 0.615], ["C", "4e", 0.2865, 0.0869, 0.7788], ["C", "4e", 0.3154, -0.0079, 0.7029], ["C", "4e", 0.3664, 0.5366, 0.3739], ["H", "4e", 0.0392, 0.5838, 0.6651], ["H", "4e", 0.1676, 0.1183, 0.3236], ["H", "4e", 0.351, 0.7286, 0.3646], ["H", "4e", 0.2948, 0.0225, 0.9173], ["H", "4e", 0.394, 0.6732, 0.2124], ["H", "4e", 0.5221, 0.4998, 0.4148], ["N", "4e", 0.065, 0.0769, 0.0077], ["Cl", "4e", 0.2896, 0.5155, 0.0243]], "relaxed_in": "r²SCAN+rVV10", "starting_structure": "a measured one from the Crystallography Open Database"}, "values": {"mean_charges_e": {"C": 0.06, "H": 0.06, "N": -0.51, "Cl": -0.23}, "charges_of_unlike_sites_e": {"C1": -0.03, "C2": 0.43, "C3": -0.03, "C4": 0.04, "C5": 0.0, "C6": 0.0, "C7": -0.02, "H1": 0.09, "H2": 0.06, "H3": 0.03, "H4": 0.05, "H5": 0.08, "H6": 0.05}, "mean_basin_volumes_Å3": {"C": 10.2, "H": 6.2, "N": 12.9, "Cl": 28.6}}, "ground_state": {"method": "r²SCAN+rVV10", "program": "our DFT code", "energy_above_hull_meV_per_atom": 314, "magnetic_order": "none"}, "notes_on_the_results": {"notes": ["The remaining notes are on the crystal's structure and ground state.", "Its volume ends 8% smaller than in the measured structure from which it began. The calculation leaves out thermal and zero-point expansion."]}, "run_times": {"this_property": ["Our DFT code, r²SCAN+rVV10 single point with Bader charges (60 atoms, 80 k-points): 17 s on 16 vCPUs (AMD EPYC)."]}}